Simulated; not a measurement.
{"material": "amorphous SiO₂/largely crystalline HfO₂ with an oxide layer of 75% Zr and 25% P", "family": "dipole layers between amorphous silica and largely crystalline hafnia", "design": {"dopant": "P", "codopant": "Zr", "share": 75}, "added_cations_1e14_per_cm2": {"P": 1.81, "Zr": 5.44}, "method": "Learned potentials made this structure. NEP89 quenched the two films, and PET-MAD relaxed them, and then, with every mass set to 25 u, melted the middle of the stack at 5000 K, held it at 3200 K for 4.5 ps, cooled it to 1400 K in 9 ps and then to 100 K, and relaxed it. r²SCAN at 500 eV (PAW, Γ point, dipole correction) then relaxed it for up to 12 steps, towards 0.12 eV/Å. Atoms tagged 0 stayed where the potentials put them, and those tagged 2 moved as one body. The undoped stacks' and crystalline oxides' values were calculated beforehand in the DFT code, with the same PAW files. A threshold shift is the vacuum step of a blank, which is the same stack with a layer of HfO₂, less this stack's. In trials with P alone, no chain of bonds joined the silica to the hafnia in 3 of 16 cells. The shift of such a cell is that of two separate faces with the oxide between them, and not of a bonded gate stack.", "check_against_measurements": "This method missed its check: for six elements, differences between mean shifts were 0.32 V off, where 0.25 was allowed and predicting no change gives 0.44. That supports a large change's direction, and not its size. The other quantities are unchecked. No measured shift was compared for P. No measured shift was compared for Zr.", "limits": "There is no silicon channel, gate metal or fixed charge, and the layer was put at the interface by hand. The potentials have no explicit long-range electrostatics. PET-MAD's energies favour large dipoles more than r²SCAN's do, so it probably exaggerates differences between layers. The slab's free faces can set its gap. The melt's height is fixed by an assumed volume for each oxide, which the added thickness mostly repeats.", "note": "This is one small glass. Its step scatters from glass to glass by 0.6 to 1.2 V, depending on the layer, so only the mean of many is a prediction. A state's shares are as the DFT code divides it among the atoms, and another division would give other shares.", "zero_of_the_shifts": "The blank only adds HfO₂ to HfO₂, which should shift nothing, yet its vacuum step lies 0.26 ± 0.05 V from that of the stack with no layer, for an unknown cause. So the zero of these shifts is unsure by about that much, and those from the blank were mostly more negative than the measured ones. This layer's mean shift is negative from the blank and positive from the stack with no layer, so the calculation doesn't show which way it moves a threshold.", "threshold_shift_of_all_cells_V": {"mean": -0.114, "standard_error": 0.075, "cells": 125, "mean_from_the_stack_with_no_layer": 0.138}, "r2SCAN": {"vacuum_step_hafnia_less_silica_eV": -0.93, "slab_gap_eV": 4.08, "highest_filled_state_shares": {"O": 0.96, "Si": 0.0, "Hf": 0.03, "Zr": 0.01, "P": 0.0}, "lowest_empty_state_shares": {"O": 0.42, "Si": 0.0, "Hf": 0.58, "Zr": 0.0, "P": 0.0}, "threshold_shift_V": 0.014, "largest_force_left_eV_per_angstrom": 0.23, "dopants": {"P": {"effective_coordination_number": 3.91, "oxygen_bond_angstrom": 1.533, "share_of_its_oxygens_on_Si": 0.12, "share_of_its_oxygens_on_Hf": 0.5}, "Zr": {"effective_coordination_number": 4.89, "oxygen_bond_angstrom": 2.057, "share_of_its_oxygens_on_Si": 0.4, "share_of_its_oxygens_on_Hf": 0.4}}, "Si_O_Si_bridges": 42, "oxygens_on_one_Si": 11, "O_O_bonds": 0}, "structure_from_the_learned_potentials": {"cell_angstrom": [10.5, 10.5, 30.0], "elements": "O O O O O O O O O O Si O O Si O Si O Si Si Si O O Si O Si Si O O O O O O O O O Si Si Si Si O O O O Si Si Si Si O O O O O O Si O Si Si Si O Si Si O O O Si O O O O O O O O O Hf O O Hf O O O O Hf Hf O Hf Hf O O O O O O O Hf Hf Hf O O O Hf O O O O Hf O O O O O Hf Hf O O O O Hf O O O Hf Hf O O Hf Hf O O O Hf O Hf O O Hf Hf O Hf O Hf O O O O O O O Zr Zr O P Zr O O O O Zr P O O O O O O O O Zr Zr", "tags": "1111110101100110011011001100011111101000000011001010110101000101010000002122121222221111211211111221122111122212122222112121221122222111112122111111111111111111111111111", "positions_angstrom": [[0.786, 5.304, 13.129], [6.628, 5.159, 16.393], [8.369, 9.768, 10.165], [0.365, 10.427, 10.991], [9.569, 5.977, 11.366], [9.852, 3.376, 17.442], [4.453, 9.65, 6.959], [1.998, 3.411, 14.62], [8.537, 1.467, 6.511], [7.846, 7.253, 10.04], [0.646, 6.082, 11.705], [7.376, 3.233, 5.198], [0.946, 4.693, 7.2], [4.325, 4.663, 11.602], [5.699, 0.297, 10.87], [6.876, 3.673, 9.121], [5.668, 2.308, 6.723], [6.387, 3.781, 13.59], [1.931, 3.682, 10.492], [7.638, 4.477, 6.239], [7.58, 4.664, 10.17], [6.983, 2.111, 9.567], [7.037, 1.801, 5.983], [3.736, 7.984, 9.018], [1.873, 4.111, 13.191], [9.917, 10.133, 9.739], [4.227, 7.091, 6.612], [0.634, 2.072, 6.791], [2.06, 8.692, 7.093], [5.155, 9.57, 13.229], [4.549, 6.123, 10.9], [1.396, 5.226, 10.513], [7.113, 2.316, 13.664], [1.5, 3.063, 11.953], [7.843, 8.688, 12.41], [10.15, 5.696, 7.223], [4.843, 9.674, 11.675], [1.544, 3.213, 7.529], [5.978, 0.838, 9.37], [6.539, 0.26, 5.606], [0.088, 8.867, 8.925], [5.784, 6.479, 8.588], [7.687, 3.846, 7.737], [4.573, 2.698, 7.849], [8.72, 9.103, 13.753], [4.934, 7.182, 9.784], [0.469, 8.68, 7.343], [9.09, 5.178, 6.098], [5.777, 8.398, 10.725], [5.279, 3.87, 8.763], [5.1, 3.608, 14.574], [10.352, 9.984, 6.567], [3.55, 3.704, 10.546], [7.299, 1.232, 14.858], [9.738, 0.863, 8.698], [7.553, 8.577, 10.868], [5.798, 6.813, 6.981], [8.657, 5.867, 10.063], [4.536, 1.378, 8.805], [9.944, 0.983, 7.097], [3.575, 8.362, 7.429], [6.13, 4.853, 21.162], [6.461, 5.6, 6.152], [10.293, 9.297, 13.514], [6.073, 9.755, 6.822], [5.712, 4.026, 12.101], [9.519, 5.755, 8.717], [6.605, 8.215, 6.67], [3.15, 3.108, 7.188], [6.627, 10.364, 8.238], [1.504, 2.949, 9.117], [10.481, 7.232, 6.826], [4.614, 1.199, 22.985], [3.03, 7.026, 19.256], [1.112, 7.92, 24.374], [1.109, 9.174, 22.791], [1.749, 0.32, 18.394], [6.36, 5.336, 23.274], [2.942, 10.044, 21.13], [1.114, 6.449, 22.987], [6.36, 3.961, 24.744], [8.108, 9.176, 22.792], [9.861, 5.338, 23.274], [4.613, 2.669, 24.376], [10.03, 5.5, 15.81], [0.679, 3.496, 20.756], [3.009, 1.939, 18.592], [4.063, 3.756, 19.83], [8.111, 6.452, 22.984], [1.226, 4.607, 19.25], [5.069, 8.011, 15.815], [1.115, 3.923, 22.794], [2.897, 9.025, 16.641], [4.528, 1.15, 19.719], [6.878, 7.71, 18.972], [1.192, 10.321, 20.272], [3.79, 7.402, 17.244], [2.863, 1.521, 24.802], [2.861, 3.962, 24.753], [8.188, 0.015, 14.323], [1.19, 6.525, 20.058], [9.857, 1.522, 24.802], [2.863, 6.773, 24.802], [1.843, 1.94, 20.29], [7.007, 2.451, 20.553], [4.808, 9.532, 20.456], [2.666, 5.542, 21.246], [6.361, 9.213, 24.75], [8.112, 1.204, 22.976], [4.612, 6.451, 22.983], [7.981, 6.346, 19.85], [9.859, 0.086, 23.275], [4.428, 5.835, 20.329], [6.36, 6.77, 24.801], [9.861, 6.772, 24.8], [4.618, 9.175, 22.789], [4.609, 3.924, 22.793], [2.861, 0.087, 23.274], [0.503, 8.477, 19.829], [5.496, 7.552, 20.637], [1.11, 1.199, 22.991], [5.133, 2.646, 20.996], [4.613, 7.92, 24.374], [9.413, 2.81, 20.351], [2.862, 9.213, 24.743], [8.111, 2.67, 24.37], [8.042, 4.452, 20.452], [2.279, 3.312, 17.336], [8.111, 3.928, 22.788], [6.366, 1.519, 24.799], [8.111, 7.921, 24.375], [9.86, 3.964, 24.746], [6.364, 0.084, 23.274], [5.124, 8.874, 18.573], [6.432, 10.498, 21.107], [0.923, 4.917, 17.11], [8.225, 0.826, 20.126], [8.923, 1.152, 18.224], [1.111, 2.672, 24.379], [2.638, 5.915, 16.61], [2.862, 5.334, 23.279], [9.856, 9.214, 24.747], [9.892, 0.284, 21.082], [5.356, 5.919, 18.353], [8.146, 2.061, 16.05], [1.229, 7.563, 11.794], [4.976, 3.564, 17.367], [0.026, 1.334, 16.226], [4.482, 9.759, 15.148], [3.64, 3.08, 15.755], [8.032, 7.339, 17.328], [6.051, 4.611, 17.658], [1.502, 10.393, 16.117], [5.911, 0.665, 15.458], [2.419, 10.075, 14.256], [7.109, 4.096, 18.609], [8.398, 7.863, 14.698], [8.226, 6.074, 15.419], [9.39, 2.007, 17.003], [0.281, 6.551, 18.225], [10.048, 5.29, 21.136], [0.062, 9.141, 16.652], [3.294, 9.575, 11.404], [3.296, 4.85, 12.834], [7.428, 4.958, 13.916], [3.38, 1.172, 16.41], [8.148, 9.278, 19.249], [1.438, 9.441, 12.369], [9.687, 8.253, 18.072]]}, "structure_after_r2SCAN": {"cell_angstrom": [10.5, 10.5, 30.0], "elements": "O O O O O O O O O O Si O O Si O Si O Si Si Si O O Si O Si Si O O O O O O O O O Si Si Si Si O O O O Si Si Si Si O O O O O O Si O Si Si Si O Si Si O O O Si O O O O O O O O O Hf O O Hf O O O O Hf Hf O Hf Hf O O O O O O O Hf Hf Hf O O O Hf O O O O Hf O O O O O Hf Hf O O O O Hf O O O Hf Hf O O Hf Hf O O O Hf O Hf O O Hf Hf O Hf O Hf O O O O O O O Zr Zr O P Zr O O O O Zr P O O O O O O O O Zr Zr", "tags": "1111110101100110011011001100011111101000000011001010110101000101010000002122121222221111211211111221122111122212122222112121221122222111112122111111111111111111111111111", "positions_angstrom": [[0.835, 5.133, 13.173], [6.524, 4.732, 16.161], [8.298, 9.738, 10.076], [0.21, 10.374, 11.051], [9.547, 5.838, 11.416], [9.725, 2.832, 17.382], [4.453, 9.65, 6.959], [2.118, 3.098, 14.509], [8.537, 1.467, 6.511], [7.871, 7.213, 10.084], [0.611, 5.95, 11.79], [7.376, 3.233, 5.198], [0.946, 4.693, 7.2], [4.342, 4.594, 11.542], [5.638, 0.268, 10.856], [6.876, 3.673, 9.121], [5.668, 2.308, 6.723], [6.322, 3.432, 13.415], [1.931, 3.671, 10.476], [7.638, 4.477, 6.239], [7.583, 4.642, 10.172], [6.984, 2.105, 9.566], [7.037, 1.801, 5.983], [3.736, 7.984, 9.018], [1.958, 3.956, 13.178], [9.855, 10.112, 9.721], [4.227, 7.091, 6.612], [0.634, 2.072, 6.791], [2.06, 8.692, 7.093], [5.073, 9.417, 13.182], [4.593, 6.088, 10.907], [1.383, 5.206, 10.548], [7.022, 1.935, 13.474], [1.55, 2.974, 11.899], [7.976, 8.712, 12.367], [10.15, 5.696, 7.223], [4.783, 9.625, 11.638], [1.544, 3.213, 7.529], [5.978, 0.838, 9.37], [6.539, 0.26, 5.606], [0.088, 8.867, 8.925], [5.784, 6.479, 8.588], [7.687, 3.846, 7.737], [4.573, 2.698, 7.849], [8.693, 8.896, 13.848], [4.928, 7.16, 9.783], [0.469, 8.68, 7.343], [9.09, 5.178, 6.098], [5.776, 8.368, 10.719], [5.279, 3.87, 8.763], [5.015, 3.275, 14.362], [10.352, 9.984, 6.567], [3.536, 3.717, 10.453], [7.028, 0.959, 14.779], [9.738, 0.863, 8.698], [7.553, 8.555, 10.861], [5.798, 6.813, 6.981], [8.673, 5.824, 10.082], [4.536, 1.378, 8.805], [9.944, 0.983, 7.097], [3.575, 8.362, 7.429], [5.896, 4.307, 20.951], [6.461, 5.6, 6.152], [10.278, 9.34, 13.804], [6.073, 9.755, 6.822], [5.684, 3.806, 11.936], [9.519, 5.755, 8.717], [6.605, 8.215, 6.67], [3.15, 3.108, 7.188], [6.627, 10.364, 8.238], [1.504, 2.949, 9.117], [10.481, 7.232, 6.826], [4.332, 0.552, 22.763], [2.807, 6.5, 19.083], [0.83, 7.273, 24.152], [0.827, 8.527, 22.569], [1.348, -0.321, 18.165], [6.078, 4.688, 23.052], [2.642, 9.445, 20.918], [0.832, 5.801, 22.765], [6.078, 3.314, 24.522], [7.826, 8.529, 22.57], [9.579, 4.69, 23.052], [4.331, 2.021, 24.154], [9.895, 4.915, 15.651], [0.416, 2.906, 20.518], [2.668, 1.237, 18.31], [3.876, 3.22, 19.591], [7.829, 5.804, 22.762], [1.053, 4.017, 19.037], [4.863, 7.687, 15.677], [0.832, 3.276, 22.572], [2.536, 8.48, 16.32], [4.199, 0.55, 19.481], [6.635, 7.172, 18.79], [0.886, 9.742, 20.08], [3.544, 6.989, 17.054], [2.581, 0.874, 24.58], [2.579, 3.315, 24.531], [7.826, -0.43, 14.562], [0.966, 5.938, 19.861], [9.575, 0.875, 24.58], [2.581, 6.125, 24.58], [1.537, 1.329, 20.055], [6.707, 1.9, 20.261], [4.504, 8.939, 20.264], [2.425, 4.925, 21.029], [6.079, 8.565, 24.528], [7.83, 0.557, 22.754], [4.33, 5.804, 22.761], [7.768, 5.831, 19.64], [9.577, -0.561, 23.053], [4.186, 5.26, 20.109], [6.078, 6.122, 24.579], [9.579, 6.125, 24.578], [4.335, 8.528, 22.567], [4.326, 3.276, 22.571], [2.579, -0.561, 23.052], [0.248, 7.872, 19.684], [5.265, 6.996, 20.418], [0.828, 0.552, 22.769], [4.843, 2.038, 20.728], [4.331, 7.273, 24.152], [9.137, 2.223, 20.182], [2.58, 8.566, 24.521], [7.829, 2.023, 24.148], [7.794, 3.905, 20.234], [2.226, 2.739, 17.091], [7.829, 3.281, 22.566], [6.084, 0.872, 24.577], [7.828, 7.273, 24.153], [9.578, 3.316, 24.524], [6.082, -0.564, 23.052], [4.82, 8.334, 18.368], [6.127, 9.931, 20.888], [0.836, 4.349, 16.922], [7.934, 0.264, 19.931], [8.608, 0.639, 18.033], [0.829, 2.025, 24.157], [2.444, 5.467, 16.467], [2.58, 4.687, 23.057], [9.574, 8.566, 24.525], [9.594, -0.322, 20.879], [5.196, 5.413, 18.137], [7.881, 1.784, 15.958], [1.091, 7.474, 11.92], [4.896, 3.104, 17.116], [-0.298, 0.817, 16.056], [4.226, 9.437, 15.083], [3.737, 2.404, 15.575], [7.815, 6.832, 17.121], [5.946, 4.166, 17.414], [1.058, 9.798, 15.798], [5.492, 0.677, 15.289], [2.357, 9.803, 14.077], [6.99, 3.621, 18.362], [8.5, 7.444, 14.472], [8.171, 5.659, 15.246], [9.132, 1.542, 16.883], [0.068, 5.967, 18.042], [9.801, 4.692, 20.907], [-0.266, 8.541, 16.479], [3.225, 9.517, 11.343], [3.332, 4.77, 12.791], [7.408, 4.566, 13.737], [3.175, 0.511, 16.35], [7.892, 8.744, 19.06], [1.381, 9.361, 12.309], [9.453, 7.66, 17.955]]}, "run_times": ["melt and quench of 2 cells with the learned potential PET-MAD, 64 runs (169 atoms): 2,249 to 5,240 s each on 4 vCPUs (AMD EPYC, Intel Xeon).", "r²SCAN relaxation, 126 runs (169 atoms): 118 to 813 s each on 16 vCPUs (AMD EPYC, Intel Xeon).", "HSE06 single point, 3 runs (169 atoms): 500 to 731 s each on 16 vCPUs (AMD EPYC)."]}